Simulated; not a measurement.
{"series": "Molecular crystals with B and Si bonded to C, Cl, N, and no metal", "what_changes": "the molecule", "about": "These values are gathered from the members' own records, and the series may have further members that aren't given here. A pair of members is compared in the methods that have both. The methods disagree on it if two put it in opposite orders, each by more than any stated margin, and it's otherwise too close to tell if one is within that margin. Signs are counted likewise. A percentage is null where the mean size is within the margin. Agreement between methods doesn't show that they're right.", "quantities": [{"quantity": "the static energy of sublimation, in kJ/mol", "methods_and_checks": ["Plane-wave PAW DFT in VASP 6.6.1, at 520 eV, without spin–orbit coupling. rev-vdW-DF2 relaxed the crystal, with its cell and in its starting symmetry unless a mode at Γ proved clearly unstable, and the free molecule. r²SCAN-D4, r²SCAN+rVV10 and, in all but the dearest crystals, PBE0-D4 are single points on those structures. The compound is taken to stay this crystal and to evaporate whole: melting, other crystal forms, the loss of a ligand and decomposition weren't calculated, so a value doesn't show that it can be sublimed. In a check against measurements, rev-vdW-DF2 met our marks for enthalpies and temperatures, but missed our mark for changes between like compounds. They're mostly halides, carbonyls, cyclopentadienyls and β-diketonates, with no amide or alkoxide. Some vibrations, single points and gases' shapes were redone after its first scores. On 69 measured crystals the enthalpy's mean error was 13% in rev-vdW-DF2, 13% in r²SCAN-D4, 19% in r²SCAN+rVV10 and 11% in PBE0-D4, with biases of +8%, +3%, +17% and +3%. Part of that is the measurements', as two of one compound differ by 13% on average, in the 39 that have several. In rev-vdW-DF2 the change between 92 like pairs was off by 14 kJ/mol (81% of its mean size), with the right sign in 40 of the 53 changes of 10 kJ/mol or more. On 29, the kelvins at which a measured pressure is reached were off by 8%, 12%, 8% and 12%, in that order of methods, and the pressures by a mean 1.0, 1.6, 1.0 and 1.7 powers of ten. For the 16 metal-organics, hypothetical packings included, log10 of the calculated pressure over the measured one averaged +1.2, +1.9, +0.1 and +2.4, and 9 M(acac)3's entropies of sublimation were 12 to 20% too high, which r²SCAN+rVV10's high enthalpies offset. Hypothetical packings were off by 24% in 25 enthalpies and 15% in 6 temperatures, in rev-vdW-DF2. The worst temperature, ZrBr4's, was off by -44%."], "members": [{"member": "C4H14B2Cl6N2Si2 (C[Si](C)(Cl)[NH+]1[B-](Cl)(Cl)[NH+]([Si](C)(C)Cl)[B-]1(Cl)Cl) in Pbca, COD 7202097", "note": "Free C4H14B2Cl6N2Si2 has 1 mode under 15 cm⁻¹ in size. Unless it's only a group's turning, such a mode swings too far in the harmonic model, and each may overstate the pressure two to four times. ", "rev-vdW-DF2": 122.7, "r²SCAN-D4": 105.2, "r²SCAN+rVV10": 119.5, "PBE0-D4": 111.1}, {"member": "C3H9B3Cl9N3Si3 (Cl[Si](Cl)(Cl)CB1NB(C[Si](Cl)(Cl)Cl)NB(C[Si](Cl)(Cl)Cl)N1) in R3c, COD 1541772", "note": "Free C3H9B3Cl9N3Si3 has 2 modes under 15 cm⁻¹ in size. Unless it's only a group's turning, such a mode swings too far in the harmonic model, and each may overstate the pressure two to four times.", "rev-vdW-DF2": 156.4, "r²SCAN-D4": 138.3, "r²SCAN+rVV10": 154.8, "PBE0-D4": 150.1}], "agreement": {"margin": 2.0, "all methods": {"on_each_member's_sign": {"agree": 2, "disagree": 0}, "on_each_pair's_order": {"agree": 1, "disagree": 0}}, "r²SCAN-D4 against rev-vdW-DF2": {"on_each_member's_sign": {"agree": 2, "disagree": 0}, "on_each_pair's_order": {"agree": 1, "disagree": 0}, "mean_difference": -17.8, "mean_absolute_difference_as_percent_of_the_mean_size": 12.8, "mean_absolute_difference_in_changes_between_members_as_percent_of_their_mean_size": 1.8}, "r²SCAN+rVV10 against rev-vdW-DF2": {"on_each_member's_sign": {"agree": 2, "disagree": 0}, "on_each_pair's_order": {"agree": 1, "disagree": 0}, "mean_difference": -2.4, "mean_absolute_difference_as_percent_of_the_mean_size": 1.7, "mean_absolute_difference_in_changes_between_members_as_percent_of_their_mean_size": 4.7}, "PBE0-D4 against rev-vdW-DF2": {"on_each_member's_sign": {"agree": 2, "disagree": 0}, "on_each_pair's_order": {"agree": 1, "disagree": 0}, "mean_difference": -8.95, "mean_absolute_difference_as_percent_of_the_mean_size": 6.4, "mean_absolute_difference_in_changes_between_members_as_percent_of_their_mean_size": 15.7}}}, {"quantity": "the temperature at which the crystal's vapour pressure is 133 Pa, in K", "methods_and_checks": ["Plane-wave PAW DFT in VASP 6.6.1, at 520 eV, without spin–orbit coupling. rev-vdW-DF2 relaxed the crystal, with its cell and in its starting symmetry unless a mode at Γ proved clearly unstable, and the free molecule. r²SCAN-D4, r²SCAN+rVV10 and, in all but the dearest crystals, PBE0-D4 are single points on those structures. The compound is taken to stay this crystal and to evaporate whole: melting, other crystal forms, the loss of a ligand and decomposition weren't calculated, so a value doesn't show that it can be sublimed. Every method shares rev-vdW-DF2's harmonic vibrations. The crystal has no thermal expansion or disorder, which overstates the entropy of sublimation and the pressure. The gas is ideal, with one conformer and any mirror image. Above its melting point the real pressure is the liquid's, which is lower. In a check against measurements, rev-vdW-DF2 met our marks for enthalpies and temperatures, but missed our mark for changes between like compounds. They're mostly halides, carbonyls, cyclopentadienyls and β-diketonates, with no amide or alkoxide. Some vibrations, single points and gases' shapes were redone after its first scores. On 69 measured crystals the enthalpy's mean error was 13% in rev-vdW-DF2, 13% in r²SCAN-D4, 19% in r²SCAN+rVV10 and 11% in PBE0-D4, with biases of +8%, +3%, +17% and +3%. Part of that is the measurements', as two of one compound differ by 13% on average, in the 39 that have several. In rev-vdW-DF2 the change between 92 like pairs was off by 14 kJ/mol (81% of its mean size), with the right sign in 40 of the 53 changes of 10 kJ/mol or more. On 29, the kelvins at which a measured pressure is reached were off by 8%, 12%, 8% and 12%, in that order of methods, and the pressures by a mean 1.0, 1.6, 1.0 and 1.7 powers of ten. For the 16 metal-organics, hypothetical packings included, log10 of the calculated pressure over the measured one averaged +1.2, +1.9, +0.1 and +2.4, and 9 M(acac)3's entropies of sublimation were 12 to 20% too high, which r²SCAN+rVV10's high enthalpies offset. Hypothetical packings were off by 24% in 25 enthalpies and 15% in 6 temperatures, in rev-vdW-DF2. The worst temperature, ZrBr4's, was off by -44%."], "members": [{"member": "C4H14B2Cl6N2Si2 (C[Si](C)(Cl)[NH+]1[B-](Cl)(Cl)[NH+]([Si](C)(C)Cl)[B-]1(Cl)Cl) in Pbca, COD 7202097", "note": "Free C4H14B2Cl6N2Si2 has 1 mode under 15 cm⁻¹ in size. Unless it's only a group's turning, such a mode swings too far in the harmonic model, and each may overstate the pressure two to four times. ", "rev-vdW-DF2": 420.0, "r²SCAN-D4": 357.0, "r²SCAN+rVV10": 408.0, "PBE0-D4": 379.0}, {"member": "C3H9B3Cl9N3Si3 (Cl[Si](Cl)(Cl)CB1NB(C[Si](Cl)(Cl)Cl)NB(C[Si](Cl)(Cl)Cl)N1) in R3c, COD 1541772", "note": "Free C3H9B3Cl9N3Si3 has 2 modes under 15 cm⁻¹ in size. Unless it's only a group's turning, such a mode swings too far in the harmonic model, and each may overstate the pressure two to four times.", "rev-vdW-DF2": 484.0, "r²SCAN-D4": 425.0, "r²SCAN+rVV10": 479.0, "PBE0-D4": 463.0}], "agreement": {"margin": 5.0, "all methods": {"on_each_member's_sign": {"agree": 2, "disagree": 0}, "on_each_pair's_order": {"agree": 1, "disagree": 0}}, "r²SCAN-D4 against rev-vdW-DF2": {"on_each_member's_sign": {"agree": 2, "disagree": 0}, "on_each_pair's_order": {"agree": 1, "disagree": 0}, "mean_difference": -61.0, "mean_absolute_difference_as_percent_of_the_mean_size": 13.5, "mean_absolute_difference_in_changes_between_members_as_percent_of_their_mean_size": 6.2}, "r²SCAN+rVV10 against rev-vdW-DF2": {"on_each_member's_sign": {"agree": 2, "disagree": 0}, "on_each_pair's_order": {"agree": 1, "disagree": 0}, "mean_difference": -8.5, "mean_absolute_difference_as_percent_of_the_mean_size": 1.9, "mean_absolute_difference_in_changes_between_members_as_percent_of_their_mean_size": 10.9}, "PBE0-D4 against rev-vdW-DF2": {"on_each_member's_sign": {"agree": 2, "disagree": 0}, "on_each_pair's_order": {"agree": 1, "disagree": 0}, "mean_difference": -31.0, "mean_absolute_difference_as_percent_of_the_mean_size": 6.9, "mean_absolute_difference_in_changes_between_members_as_percent_of_their_mean_size": 31.2}}}]}